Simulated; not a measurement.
{"formula": "Sr6Al7O16F", "space_group": "I-42d", "property": "band gap under pressure", "method": {"name": "r²SCAN, from cells of slightly less and more volume with the shape and atoms relaxed, at 0 K", "program": "dft", "known_error": "In our tests of r²SCAN on nine mostly stiff crystals without moments, the gap's dE/d ln V was on average 1.0 eV from the measured one and its dE/dP 7 meV per GPa, though a soft crystal's error per GPa can be many times that."}, "notes": ["The remaining notes are on the crystal's structure and ground state.", "The gap in r²SCAN is typically 20 to 30% too narrow, by our tests."], "structure": {"cell": {"a": 12.376, "c": 12.187}, "sites": [["Sr", "8c", 0, 0, 0.2993], ["Sr", "8d", 0.1057, 0.25, 0.125], ["Sr", "8d", 0.6403, 0.25, 0.125], ["Al", "4a", 0, 0, 0], ["Al", "8d", 0.3731, 0.25, 0.125], ["Al", "16e", 0.0163, 0.7301, 0.392], ["O", "16e", 0.0378, 0.2021, 0.7262], ["O", "16e", 0.048, 0.6021, 0.3373], ["O", "16e", 0.0669, 0.1907, 0.3119], ["O", "16e", 0.1474, 0.7153, 0.8309], ["F", "4b", 0, 0, 0.5]], "relaxed_in": "r²SCAN", "starting_structure": "a guess, made by putting other elements into another crystal's structure, and relaxing or resizing it with learned potentials"}, "values": {"gap_slope_with_pressure_meV_per_GPa": 19.5, "gap_slope_with_log_volume_eV": -2.08, "least_direct_gap_slope_with_log_volume_eV": -2.08, "hydrostatic_bulk_modulus_GPa": 106}, "ground_state": {"method": "r²SCAN", "program": "dft", "energy_above_hull_meV_per_atom": 1, "band_gap_eV": 4.17, "magnetic_order": "none"}, "notes_on_the_results": {"notes": ["With 2% less and more volume (steps of 0.02 in ln V), and the shape and atoms relaxed, the pressure changes by +2.21 and −2.03 GPa, which is a bulk modulus of 106 GPa. Each 1% of volume changes a by 0.35% and c by 0.30%.", "The r²SCAN gap changes by +41 meV when squeezed and by −42 meV when stretched, so dE/d ln V is −2.08 eV and dE/dP is 19.5 meV per GPa.", "The gap stays direct, so the least direct gap has nearly the same slope."]}, "run_times": {"this_property": ["r²SCAN relaxation in a fixed cell, 5 runs (60 atoms, 45 k-points): from 51 s (1 step) to 95 s (4 steps) on 16 vCPUs (Intel Xeon), summing to 6.0 min.", "r²SCAN single point with band energies, 3 runs (60 atoms, 16 k-points, bands at 26 k-points): 75 to 90 s each on 16 vCPUs (Intel Xeon), summing to 4.2 min.", "Together these used 2.7 vCPU-hours."]}}